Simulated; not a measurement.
{"formula": "YPt3Sb", "space_group": "I4mm", "property": "relaxed structure and formation energy", "method": {"name": "r²SCAN", "program": "our DFT code", "known_error": "On compounds other than oxides and halides in our tests, it missed measured formation enthalpies by 0.06 eV per atom and volumes by 1.6% on average. Its competing phases and elements may have used any of our builds. Put on one zero, their energies agreed within 0.13 meV per atom in nine of ten, but about one magnetic run in fifty ended in another state."}, "notes": ["The values with spin–orbit coupling rest on a further run, with no atom moved. All the others leave it out. In our tests on six compounds, our DFT code and VASP differed by 0.01 eV per atom on average in the coupling's effect on the formation energy.", "The hull is built from a list of measured and predicted phases of these elements, in the same method. Most of those were relaxed by a learned potential and then loosely by DFT, which in a few left the potential's cell as it was.", "In our tests the cohesive energies of 22 transition metals missed by 0.4 eV per atom on average, and a compound carries its elements' errors in proportion.", "The states at the Fermi level are averaged over about 0.1 eV.", "A label such as Pt1 counts that element's sites, in the structure's order.", "The formation energy is relative to hcp Y (ferromagnetic in r²SCAN, unlike the real metal; the moments lower that metal by about 40 meV per Y atom), fcc Pt and rhombohedral Sb.", "Our list of phases has no other structure of this formula, so none was compared."], "caution": "Some of these results are doubtful; see the notes after them.", "structure": {"cell": {"a": 4.08, "c": 12.119}, "sites": [["Y", "2a", 0, 0, 0], ["Pt", "2a", 0, 0, 0.4538], ["Pt", "4b", 0, 0.5, 0.2998], ["Sb", "2a", 0, 0, 0.6618]], "relaxed_in": "r²SCAN", "before_relaxation": {"source": "a guess, made by putting other elements into a known structure and scaling its cell", "space_group": "I4mm", "cell": {"a": 4.221, "c": 11.367}, "sites": [["Y", "2a", 0, 0, 0], ["Pt", "2a", 0, 0, 0.4195], ["Pt", "4b", 0, 0.5, 0.2405], ["Sb", "2a", 0, 0, 0.6284]]}}, "values": {"formation_energy_eV_per_atom": -0.835, "energy_above_hull_meV_per_atom": 131, "cohesive_energy_eV_per_atom": 5.58, "band_gap_eV": 0.0, "states_at_fermi_level_per_eV_per_atom": 0.4, "unenhanced_sommerfeld_coefficient_mJ_per_K2_per_mol_of_atoms": 0.95, "density_g_per_cm3": 13.1, "volume_Å3_per_atom": 20.18, "magnetic_order": "none", "formation_energy_with_spin_orbit_eV_per_atom": -0.806, "band_gap_with_spin_orbit_eV": 0.0, "states_at_fermi_level_with_spin_orbit_per_eV_per_atom": 0.39, "dimensions_of_bonding": 3, "is_polar": true, "nearest_neighbours_Å": {"Pt–Sb": 2.52, "Y–Pt": 2.94}, "neighbours": {"Y": "8 Pt (4 at 2.94 and 4 at 3.17 Å) and 4 Sb at 3.49 Å [1 more Sb at 4.10 Å]", "Pt1": "1 Sb at 2.52 Å, 4 Pt at 2.77 Å and 4 Y at 2.94 Å", "Pt2": "2 Sb at 2.64 Å, 6 Pt (2 at 2.77 and 4 at 2.89 Å) and 2 Y at 3.17 Å", "Sb": "5 Pt (1 at 2.52 and 4 at 2.64 Å) and 4 Y at 3.49 Å [1 more Y at 4.10 Å]"}, "lowest_mixture_of_other_formulas": [{"formula": "YPt3", "space_group": "Pm-3m", "share_of_atoms": 0.64, "formation_energy_eV_per_atom": -1.057, "structure_is_from": "the Materials Project"}, {"formula": "PtSb2", "space_group": "Pa-3", "share_of_atoms": 0.24, "formation_energy_eV_per_atom": -0.53, "structure_is_from": "the Materials Project"}, {"formula": "YPtSb", "space_group": "F-43m", "share_of_atoms": 0.12, "formation_energy_eV_per_atom": -1.358, "structure_is_from": "the Materials Project"}], "energy_above_that_mixture_meV_per_atom": 131}, "notes_on_the_results": {"notes": ["DFT reaches this structure both by itself and after a learned potential has taken the relaxation's first steps. No distortion of lower symmetry was looked for, except any that an order of spins or orbitals brings, so the crystal may be unstable against one.", "The crystal's relaxation moved far from the starting structure.", "No lower state came from starting with parallel spins."]}, "run_times": {"relaxation_and_ground_state": ["The learned potential PET-MAD, first guess at the structure, which DFT may not use (5 atoms): 16 s on 4 vCPUs (AMD EPYC).", "Our DFT code, r²SCAN single point, 6 runs (5 atoms): from 5 s (288 k-points, light settings) to 12 s (864 k-points) on 4 vCPUs (AMD EPYC), summing to 52 s.", "Our DFT code, r²SCAN relaxation, 3 runs (5 atoms): from 6 s (147 k-points, 2 steps) to 16 s (400 k-points, 7 steps) on 4 vCPUs (AMD EPYC), summing to 33 s.", "Our DFT code, r²SCAN single point with band energies (5 atoms, 512 k-points, bands at 187 k-points): 17 s on 4 vCPUs (AMD EPYC).", "Our DFT code, r²SCAN single point with density of states (5 atoms, 243 k-points, 1,944-point k-mesh for the density of states): 12 s on 4 vCPUs (AMD EPYC).", "Our DFT code, r²SCAN+SOC single point with density of states (5 atoms, 243 k-points, 1,944-point k-mesh for the density of states): 13 s on 16 vCPUs (AMD EPYC).", "Together these used 12 vCPU-minutes."]}}